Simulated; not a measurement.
{"formula": "Tl2CeU2Se6", "space_group": "C2/m", "property": "band gap", "method": {"name": "HSE06, without phonons or spin–orbit coupling", "program": "dft", "known_error": "We have no test on such magnets, and in our tests on four magnetic dioxides of actinides HSE06 missed the measured gap by 0.3 eV on average."}, "notes": ["The least direct gap is taken within one spin.", "Spin–orbit coupling, which is left out, may narrow or close this gap.", "In our tests on 202 insulators with thallium, it took 0.15 eV off the gap in the median, and up to 1.0.", "HSE06 with spin–orbit coupling isn't set up here for magnets.", "Coordinates of k are in the reciprocal axes of the conventional cell.", "The remaining notes are on the crystal's structure and ground state.", "r²SCAN leaves the 4f electron of trivalent Ce at the Fermi level, which can make an insulator a metal. A partly filled 4f shell has several states in r²SCAN, and a calculation can end in one that is up to 0.1 eV per atom above the lowest.", "A partly filled 5f shell has several states in r²SCAN, and a calculation can end in one that is up to 0.1 eV per atom above the lowest, with another gap and another ranking of the magnetic orders.", "The ground state's moments on uranium are the spins alone, without the orbital moments that spin–orbit coupling brings. The real moments on uranium, and their order, may be quite different, or they may vanish.", "r²SCAN puts the filled 5f levels of uranium too high and the empty ones too low, which can close a gap, and then makes its magnetic order unreliable.", "r²SCAN+rVV10 can give a metal moments that are too large, or that the real one lacks, and can choose the wrong order."], "caution": "Some of these results are doubtful; see the notes after them.", "structure": {"cell": {"a": 7.404, "b": 12.736, "c": 7.974, "beta": 107.64}, "sites": [["Tl", "4g", 0, 0.1646, 0], ["Ce", "2c", 0, 0, 0.5], ["U", "4h", 0, 0.3338, 0.5], ["Se", "4i", 0.2753, 0, 0.2939], ["Se", "8j", 0.2367, 0.1726, 0.7083]], "relaxed_in": "r²SCAN+rVV10", "starting_structure": "a calculated one from the Alexandria database"}, "values": {"band_gap_eV": 0.33, "gap_type": "indirect", "valence_top_at": "zone-boundary point k = (0, 1, 0)", "conduction_bottom_at": "zone-boundary point k = (0.5, 0.5, −0.5)", "least_direct_gap_eV": 0.4, "least_direct_gap_at": "zone-boundary point k = (0.5, 0.5, −0.5)", "band_gap_with_spin_orbit_eV": null}, "ground_state": {"method": "r²SCAN+rVV10", "program": "dft", "energy_above_hull_meV_per_atom": 40, "band_gap_eV": 0.0, "band_gap_with_spin_orbit_eV": 0.0, "magnetic_order": "ferromagnetic", "kind_of_order_is_decided_in_this_method": false}, "notes_on_the_results": {"notes": ["Both edges belong to the majority spin.", "HSE06's state is the lower of two that were found with the d or f orbitals filled differently, by 4 meV per atom.", "The remaining notes are on the crystal's structure and ground state.", "The magnetic order is undecided, since an order that lay near or below parallel spins in rougher runs has no final run on this structure.", "The ground state's bands, in r²SCAN+rVV10, touch or overlap only slightly, and that functional can close a real gap."]}, "run_times": {"this_property": ["HSE06 single point with band energies, 3 runs (11 atoms, 48 k-points, spin-polarised): from 33 min to 80 min (both of those: bands at 5 k-points) on 32 vCPUs, summing to 2.5 h.", "PBEsol+U single point, 2 runs (11 atoms, 8 k-points, spin-polarised): 25 s to 3.6 min each on 4 vCPUs (AMD EPYC).", "PBEsol+U search for the lowest filling of the orbitals (11 atoms, 8 k-points, spin-polarised, light settings): 1.9 min on 4 vCPUs (AMD EPYC).", "Together these used 79 vCPU-hours."]}}